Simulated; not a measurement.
{"formula": "CsTlBr2", "space_group": "R-3m", "property": "spin–orbit splittings at the band edges", "method": {"name": "r²SCAN with spin–orbit coupling", "program": "dft", "known_error": "In our tests on 11 semiconductors with no atom heavier than tellurium, r²SCAN's split-off energies were typically 5% under the measured ones (in Carrier and Wei, arXiv:cond-mat/0403409), while its gaps are usually too narrow, and its spin splittings have had only one test against measurement (Sakano et al., arXiv:1205.3005)."}, "notes": ["The bands, and so the gap, were made self-consistent with spin–orbit coupling, with no atom moved.", "The crystal has an inversion, which with time reversal keeps every level twofold, so no band's spins are split.", "Coordinates of k are in the reciprocal axes of the conventional cell.", "The remaining notes are on the crystal's structure and ground state.", "Without spin–orbit coupling, the gap in r²SCAN+rVV10 of a halide of Tl or Pb is typically about 10% too narrow.", "With spin–orbit coupling a gap in r²SCAN+rVV10 is usually too narrow, so it needn't be nearer the real one than the gap without."], "structure": {"cell": {"a": 4.886, "c": 23.87}, "sites": [["Cs", "3a", 0, 0, 0], ["Tl", "3b", 0, 0, 0.5], ["Br", "6c", 0, 0, 0.242]], "relaxed_in": "r²SCAN+rVV10", "starting_structure": "a calculated one from the Alexandria database"}, "values": {"r²SCAN_gap_without_the_coupling_eV": 3.58, "r²SCAN_gap_with_the_coupling_eV": 3.35, "valence_top_at": "near k = (0.27, 0.27, 1.5)", "conduction_bottom_at": "zone-boundary point k = (0, 0, 1.5)", "valence_spin_splitting_meV": 0, "valence_spin_splitting_coefficient_α_eV_Å": 0, "conduction_spin_splitting_meV": 0, "conduction_spin_splitting_coefficient_α_eV_Å": 0}, "ground_state": {"method": "r²SCAN+rVV10", "program": "dft", "energy_above_hull_meV_per_atom": 48, "magnetic_order": "none"}, "notes_on_the_results": {"notes": ["Without the coupling, neither edge is a threefold level that lies clear of the other bands, so no split-off energy is given."]}, "run_times": {"this_property": ["r²SCAN single point, 2 runs (4 atoms): 5 s (64 k-points) and 5 s (256 k-points) on 4 vCPUs (Intel Xeon).", "r²SCAN single point with band energies, 2 runs (4 atoms, 64 k-points): 6 s (bands at 14 k-points) and 9 s (bands at 49 k-points) on 4 vCPUs (Intel Xeon).", "r²SCAN+SOC single point with band energies (4 atoms, 64 k-points, with a search for the band edges over many further k-points): 10 s on 16 vCPUs (Intel Xeon).", "Together these used 4.3 vCPU-minutes."]}}